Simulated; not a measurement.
{"fragment": "AlI3", "formula": "AlI3", "face": "D0₂₃-ZrAl₃(110)", "about": "Part of a network of reactions for the thermal atomic layer deposition of ZrAl3 on itself. The slab was cut from the crystal at rev-vdW-DF2's lattice (a = 4.007, c = 17.296 Å), and is 8.6 Å thick, with its lowest 57% of atoms held and Al outermost. In rev-vdW-DF2 it had the lowest surface energy of 26 endings of 5 low-index faces that aren't polar, each in its smallest cell, at chemical potentials midway between those of the film's equilibria with its two neighbouring solids. In rev-vdW-DF2's tests of this slab with Cl, CO and an adatom, a finer k-mesh than the energies' moved an energy of adsorption by up to 0.03 eV (1.9%), a wider cell (where the site was the same) by 0.01 eV (0.7%), and more held layers by 0.05 eV (3.6%), where the percentages are of those energies' mean size. The film is taken to be this form of the crystal, though it may grow in another, or be amorphous.", "method": "Plane-wave PAW DFT. rev-vdW-DF2 made the structures and vibrations, from starts that learned potentials proposed, and r²SCAN+rVV10, optB88-vdW and RPBE are single points on those structures. optB88-vdW is close kin to rev-vdW-DF2, so their agreement shows little, and RPBE has no dispersion, so it binds large fragments too weakly. A star marks what is adsorbed. Each fragment is alone in its cell on a clean face, where a film that grows is crowded and rough. Energies are electronic, with no zero-point energy unless they say so. The slab is Al66Zr18, with its lowest 48 atoms held, in a cell of 1.47 nm² by 25 Å, with a dipole correction. Its k-mesh is 2×2 shifted for structures and 3×3 shifted for energies, which are extrapolated from a Gaussian smearing of 0.2 eV. Each energy had a search for lower electronic states. rev-vdW-DF2's also tested for a magnet, and the other methods have spin only where it found one. Free molecules and solids were relaxed in rev-vdW-DF2 too, in cells and meshes of their own, and each method has one cutoff for them and the slab. Atoms count as bonded within 1.22 times the sum of their covalent radii plus 0.1 Å, and hollows of different stacking aren't told apart. Wavenumbers are with the slab held still, so by the reduced mass the stretch of a bond to one of its atoms is too low, by up to about half where that atom is much the lighter.", "search": "The learned potential PET-MAD relaxed 112 starts, which were made by bringing the free molecule down onto the face, and as that could put its centre on the slab, 48 more that were docked. It then tried 64 changes to the lowest. Another learned potential relaxed 144 more starts. DFT relaxed 3 of the proposed structures.", "known_errors": ["Against 9 binding energies of H, O and small molecules on Ru, Rh and Ir, derived from measurements, the mean absolute error was 0.33 eV (29% of the mean size) in rev-vdW-DF2, 0.49 (43%) in r²SCAN+rVV10, 0.33 (29%) in optB88-vdW and 0.29 (25%) in RPBE. In rev-vdW-DF2, all of them were too strong. RPBE's error is mostly that of NH₃ and two alkanes, which it binds too weakly or not at all. In rev-vdW-DF2, 7 differences between them of over 0.2 eV (0.61 on average) were 25% off, and 100% had the right sign. So rev-vdW-DF2 missed our pass mark (0.2 eV and 25%, with differences under 50% off and 85% right in sign). Trends between faces are barely tested. No measured case had a halogen, a precursor or a large ligand, or was on Mo or a compound.", "In all 26 whole reactions that were checked against tabulated enthalpies (of metal halides, carbonyls and RuO₄), all four methods put the way from the gaseous precursor to the film too far uphill, by a mean 1.6 to 1.9 eV a molecule (47% to 57% of the mean size). Their spread doesn't show this error, and how it's shared among the steps is unknown.", "A random 75 early fragments were searched again, about three times as hard and from another seed. In rev-vdW-DF2 that found a state over 0.1 eV lower (3% of a mean formation energy) in 6 of them, by at most 0.8 eV. The larger ones among them had had about 50 to 65 starts on PET-MAD, where later ones have 112."], "first_starts_that_became_something_else_on_PET-MAD": {"AlI2* + I*": 24}, "adsorption_energy_eV": {"reaction": "AlI3(g) → AlI3*", "rev-vdW-DF2": -2.56, "r²SCAN+rVV10": -2.6, "optB88-vdW": -2.51, "RPBE": -1.51, "range": "1.09 eV, 47% of their mean size (0.09 eV without RPBE)", "signs": "agree"}, "formation_energy_eV": {"reaction": "Al(solid) + 3 HI(g) → AlI3* + 1.5 H2(g)", "rev-vdW-DF2": -5.27, "r²SCAN+rVV10": -5.44, "optB88-vdW": -5.46, "RPBE": -4.18, "range": "1.28 eV, 25% of their mean size (0.19 eV without RPBE)", "signs": "agree"}, "desorption": {"about": "Whole, by detailed balance with an ideal gas, assuming that every collision sticks with no barrier, on 15 sites a nm². It may react sooner. The adsorbate's atoms vibrate harmonically on a rigid slab, with imaginary modes and those under 50 cm⁻¹ raised to that, which understates the entropy of what is loosely bound.", "°C": [200, 300, 400], "rev-vdW-DF2_zero_point_change_on_adsorbing_eV": 0.0, "free_energy_of_adsorption_at_10_Pa_eV": {"rev-vdW-DF2": [-1.22, -0.95, -0.69], "r²SCAN+rVV10": [-1.26, -1.0, -0.74], "optB88-vdW": [-1.17, -0.9, -0.64], "RPBE": [-0.17, 0.1, 0.36]}, "log10_rate_constant_per_s": {"rev-vdW-DF2": [-9.4, -4.8, -1.6], "r²SCAN+rVV10": [-9.8, -5.2, -2.0], "optB88-vdW": [-8.9, -4.4, -1.3], "RPBE": [1.8, 4.4, 6.2], "range": [11.6, 9.6, 8.2], "range_without_RPBE": [0.9, 0.8, 0.7]}}, "in_rev-vdW-DF2": {"bonded": "Al to 4 Al and 1 Zr; I to 1 Al (×3)", "bonds_to_the_slab_Å": {"Al1–Zr(s)": [2.8], "Al1–Al(s)": [2.92, 2.94, 3.02, 3.12], "I2–Al(s)": [2.79], "I3–Al(s)": [2.99], "I4–Al(s)": [2.82]}, "own_bonds_Å": {"Al1–I2": 2.79, "Al1–I3": 2.68, "Al1–I4": 2.77}, "bader_charge_e": -1.17, "bader_charges_e": {"Al1": 0.94, "I2": -0.7, "I3": -0.7, "I4": -0.71}, "work_function_eV": {"clean": 4.21, "with_it": 4.53}, "d_band_centre_of_the_bonded_atoms_when_clean_eV": 1.24, "largest_move_of_a_slab_atom_Å": 0.13, "wavenumbers_cm-1": "19 25 30 48 62 67 81 88 96 200 241 270", "structure_Å": "Al1 0.00 0.00 1.34; I2 -0.02 2.53 2.52; I3 -2.26 -0.67 2.62; I4 2.13 -0.86 2.88; Zr(s) 0.07 -0.25 -1.45; Al(s) 2.56 -0.74 0.09; Al(s) 0.54 -2.75 -0.02; Al(s) -2.58 0.26 -0.20; Al(s) -0.53 2.41 -0.22"}, "doubts": ["Some of these results are doubtful; see the notes after them."], "notes_on_the_results": {"doubts": ["In DFT 1 of its 3 starts didn't stay whole, and the lowest of those became AlI2* + I*, so this minimum may be a high and short-lived one, whose energy is no guide to how strongly the face binds it."]}, "run_times": ["a search for a fragment's poses with the learned potential PET-MAD (88 atoms): 794 s on 16 vCPUs (AMD EPYC).", "relaxations with a learned potential, and not DFT (88 atoms): 31 s on one shared H100.", "rev-vdW-DF2 relaxation of a slab, 4 runs (84 to 88 atoms): 34 to 76 s each on 16 vCPUs (AMD EPYC, Intel Xeon).", "rev-vdW-DF2 single point on a slab, with a search for lower electronic states, 3 runs (84 to 88 atoms): 63 to 272 s each on 16 vCPUs (AMD EPYC, Intel Xeon).", "r²SCAN+rVV10 single point on a slab, with a search for lower electronic states, 2 runs (84 to 88 atoms): 99 to 200 s each on 16 vCPUs (AMD EPYC).", "optB88-vdW single point on a slab, with a search for lower electronic states, 2 runs (84 to 88 atoms): 43 to 56 s each on 16 vCPUs (AMD EPYC).", "RPBE single point on a slab, with a search for lower electronic states, 2 runs (84 to 88 atoms): 30 to 31 s each on 16 vCPUs (AMD EPYC).", "rev-vdW-DF2 force constants of an adsorbate by finite differences in the DFT code (88 atoms): 270 s on 16 vCPUs (AMD EPYC)."]}